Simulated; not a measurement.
{"formula": "Bi(TeO3)F", "space_group": "Pca2_1", "property": "electronic permittivity and Born charges", "method": {"name": "HSE06 perturbation theory, with the ions held, on the structure from r²SCAN", "program": "dft", "known_error": "In our tests of HSE06 on 19 crystals without moments, the electronic permittivity was typically 2% from the measured one, and at worst 35% too low."}, "notes": ["The indices and the reflectance, at normal incidence, hold well below the gap and above the vibrations, and the polarisability is by Clausius and Mossotti's relation. A single permittivity is a mean over directions, and the single index and the reflectance follow from the mean electronic permittivity. The principal indices are listed lowest first, and the birefringence is their spread.", "Tensors have x along a and y in the plane of a and b, and a Born tensor is that of the atom at its site's listed position, with a row for each direction of the field. An element's sites are numbered in the structure's order.", "The structure's stability wasn't tested in HSE06.", "The values leave out spin–orbit coupling.", "The remaining notes are on the crystal's structure and ground state.", "With spin–orbit coupling a gap in r²SCAN is usually too narrow, so it needn't be nearer the real one than the gap without."], "caution": "Some of these results are doubtful; see the notes after them.", "structure": {"cell": {"a": 6.718, "b": 7.147, "c": 7.597}, "sites": [["Bi", "4a", 0.1512, 0.1601, 0], ["Te", "4a", 0.1893, 0.6453, 0.1773], ["O", "4a", 0.0582, 0.2309, 0.7041], ["O", "4a", 0.0871, 0.4667, 0.0174], ["O", "4a", 0.2042, 0.8239, 0.5195], ["F", "4a", 0.0748, 0.1579, 0.3124]], "relaxed_in": "r²SCAN", "starting_structure": "a guess, made by putting other elements into another crystal's structure, and relaxing or resizing it with learned potentials"}, "values": {"electronic_permittivity": 4.37, "refractive_index": 2.09, "principal_refractive_indices": [2.036, 2.11, 2.123], "birefringence": 0.087, "reflectance_below_the_gap": 0.124, "electronic_polarisability_Å3_per_formula_unit": 11.5, "electronic_permittivity_tensor": [[4.51, 0, 0], [0, 4.45, 0], [0, 0, 4.15]], "born_charges_e": [{"site": "Bi", "mean": 4.96, "tensor": [[5.02, -0.49, 0.63], [-0.76, 4.93, -0.16], [-0.17, 0.1, 4.93]]}, {"site": "Te", "mean": 3.64, "tensor": [[3.88, 0.44, -0.64], [0.58, 3.71, 0.57], [-0.63, 0.39, 3.34]]}, {"site": "O1", "mean": -2.3, "tensor": [[-3.08, 0.85, -0.01], [0.66, -1.47, 0.17], [-0.53, 0.44, -2.36]]}, {"site": "O2", "mean": -2.2, "tensor": [[-1.45, -0.22, -0.09], [-0.64, -3.47, -1.23], [-0.2, -0.78, -1.67]]}, {"site": "O3", "mean": -2.4, "tensor": [[-2.65, 0.62, -0.95], [0.05, -2.75, 0.62], [-0.44, 0.47, -1.79]]}, {"site": "F", "mean": -1.71, "tensor": [[-1.72, -0.03, -0.57], [-0.16, -0.95, 0.22], [-0.4, 0.13, -2.46]]}]}, "ground_state": {"method": "r²SCAN", "program": "dft", "energy_above_hull_meV_per_atom": 0, "magnetic_order": "none"}, "notes_on_the_results": {"notes": ["Those differ slightly, which adds to the error of any difference between the runs, and can by itself fail a check.", "The field's k-mesh was a little too coarse. So HSE06's response is corrected by two thirds of the change that r²SCAN shows from that mesh to a converged one, since HSE06's electronic permittivity changed by about that share in our tests. Uncorrected, the mean electronic permittivity is 4.31.", "The remaining notes are on the crystal's structure and ground state.", "Without spin–orbit coupling, a wide gap in r²SCAN of an oxide of Bi is typically within about 10% of the measured edge of absorption."]}, "run_times": {"this_property": ["HSE06 single point (24 atoms, 8 k-points): 44 s on 16 vCPUs (AMD EPYC).", "HSE06 DFPT permittivity and Born charges with their ground state (24 atoms, 8 k-points): 11 min on 16 vCPUs (Intel Xeon).", "r²SCAN DFPT permittivity and Born charges with their ground state (24 atoms, 8 k-points): 75 s on 16 vCPUs (Intel Xeon).", "r²SCAN DFPT permittivity and Born charges with their ground state (24 atoms, 36 k-points, further k-points of its own for the field's response): 42 s on 16 vCPUs (Intel Xeon).", "Together these used 3.8 vCPU-hours."]}}